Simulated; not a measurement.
{"formula": "NiPNO5", "space_group": "Pmn2_1", "property": "magnetic ground state among collinear orders", "method": {"name": "r²SCAN+U+rVV10 (U = 2.4 eV on Ni)", "program": "dft", "known_error": "On oxides and halides with a U in our tests, it told rightly whether a magnet has a net moment or is an antiferromagnet in 158 of 184, missed measured ordered moments by 0.3 μB on average, and gave an order to 10 of 11 that really have none. Its competing phases and elements may have used one too. Put on one zero, their energies agreed within 0.13 meV per atom in nine of ten, but about one magnetic run in fifty ended in another state."}, "notes": ["The moments are spins alone, and a site's is that within a sphere whose radius is about 0.4 of its atom's shortest bond.", "A label such as O1 counts that element's sites, in the structure's order.", "In our tests on oxides of divalent Mn or Ni, the gap in r²SCAN with a U was mostly too narrow, by up to 1.8 eV."], "caution": "Some of these results are doubtful; see the notes after them.", "structure": {"cell": {"a": 6.095, "b": 6.977, "c": 5.201}, "sites": [["Ni", "2a", 0, 0.1544, 0], ["P", "2a", 0, 0.88, 0.4922], ["N", "2a", 0, 0.6972, 0.9879], ["O", "2a", 0, 0.0742, 0.3617], ["O", "2a", 0, 0.5656, 0.8687], ["O", "2a", 0, 0.9197, 0.794], ["O", "4b", 0.2042, 0.758, 0.4404]], "relaxed_in": "r²SCAN+U+rVV10 (U = 2.4 eV on Ni)", "starting_structure": "a calculated one from the Alexandria database"}, "values": {"magnetic_order": "antiferromagnetic", "kind_of_order_is_decided_in_this_method": true, "net_moment_μB_per_formula_unit": 0.0, "site_moments_μB": {"Ni": [1.66, -1.66], "O1": [0.03, -0.03], "O3": [0.03, -0.03]}, "list_of_orders": [{"order": "the ground state's order (spins opposed in half of the Ni–Ni pairs at 4.55 Å, none at 5.20 Å and all at 6.98 Å)", "energy_meV_per_magnetic_atom": -1.5}, {"order": "spins opposed in half of the Ni–Ni pairs at 4.55 Å, all at 5.20 Å and all at 6.98 Å", "energy_meV_per_magnetic_atom": -1.3}, {"order": "spins opposed in half of the Ni–Ni pairs at 4.55 Å, all at 5.20 Å and none at 6.98 Å", "energy_meV_per_magnetic_atom": -1.3}, {"order": "spins opposed in half of the Ni–Ni pairs at 4.55 Å, none at 5.20 Å and none at 6.98 Å", "energy_meV_per_magnetic_atom": -1.3}, {"order": "spins opposed in all of the Ni–Ni pairs at 4.55 Å, none at 5.20 Å and all at 6.98 Å", "energy_meV_per_magnetic_atom": -1.0}, {"order": "parallel spins", "energy_meV_per_magnetic_atom": 0}]}, "ground_state": {"method": "r²SCAN+U+rVV10", "program": "dft", "energy_above_hull_meV_per_atom": 230}, "notes_on_the_results": {"notes": ["By their coarse meshes of k-points, the list's energies can be several meV off.", "In a separate calculation of its elastic constants at 0 K, a strain lowered the structure's energy, so it came out mechanically unstable. These values are for it undistorted.", "Spins are opposed in half of the Ni–Ni pairs at 4.55 Å and in none at 5.20 Å.", "This is the lowest state found from 11 collinear starts. The list's distances and energies, per Ni, are from rougher runs with fewer k-points, on the structure relaxed from parallel spins. With the full k-points, and relaxed only where that promised a gain, this state lies 1.5 meV per Ni below parallel spins. Relaxing this order promised next to no gain, so its structure is the one to which the parallel start relaxed. The list leaves out further states, from −0.8 up."]}}